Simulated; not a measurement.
{"formula": "BaZnMnTe3", "space_group": "Cmcm", "property": "effective masses", "method": {"name": "r²SCAN+rVV10 without spin–orbit coupling or phonons, as the bare bands' conductivity masses, averaged over each edge's carriers at 300 K", "program": "The DFT code and BoltzTraP2 26.3.1", "known_error": "We have no test on magnets, whose masses depend strongly on the functional."}, "notes": ["A carrier's mass is the harmonic mean over directions.", "The distance to the next band is the least at one k-point, among the states within 0.1 eV of the edge.", "Spin–orbit coupling on its heavy atoms can change the masses markedly.", "The moments are held in their order, which a real crystal may have lost at 300 K. Another order, even of nearly the same energy, can halve or double a heavy mass.", "Values are capped at 50 mₑ. A heavier mass is only rough, and the interpolation's noise can make it far too light.", "Coordinates of k are in the reciprocal axes of the conventional cell.", "The remaining notes are on the crystal's structure and ground state.", "Without a U, the gap in r²SCAN+rVV10 of a compound with moments on an open d shell can be several times too narrow.", "r²SCAN+rVV10 can choose the wrong magnetic order, or give one to a crystal that really has none."], "structure": {"cell": {"a": 4.37, "b": 14.767, "c": 11.131}, "sites": [["Ba", "4c", 0, 0.2441, 0.25], ["Zn", "4c", 0, 0.5339, 0.25], ["Mn", "4a", 0, 0, 0], ["Te", "4c", 0, 0.9296, 0.25], ["Te", "8f", 0, 0.3691, 0.5526]], "relaxed_in": "r²SCAN+rVV10", "starting_structure": "a calculated one from the Open Quantum Materials Database"}, "values": {"electron_mass_mₑ": 0.38, "electron_masses_by_direction_mₑ": {"along a": 0.16, "along c": 0.96, "along b": 1.4}, "electron_density_of_states_mass_mₑ": 0.59, "effective_density_of_conduction_states_at_300_K_per_cm3": 1.1e+19, "conduction_bottom_at": "zone-boundary point k = (0, 1, 0)", "distance_to_the_next_conduction_band_of_its_spin_eV": 0.21, "hole_mass_mₑ": 0.86, "hole_masses_by_direction_mₑ": {"along a": 0.34, "along b": 1.9, "along c": "over 50"}, "hole_density_of_states_mass_mₑ": 1.7, "effective_density_of_valence_states_at_300_K_per_cm3": 5.6e+19, "valence_top_at": "zone-boundary point k = (0, 1, 0)", "distance_to_the_next_valence_band_of_its_spin_eV": 0.2}, "ground_state": {"method": "r²SCAN+rVV10", "program": "dft", "energy_above_hull_meV_per_atom": 59, "magnetic_order": "antiferromagnetic"}, "notes_on_the_results": {"notes": ["Holes, whose edge lies at the zone-boundary point k = (0, 1, 0): 0.34 mₑ along a, 1.93 along b and 50 along c, with a harmonic mean of 0.86. Their density-of-states mass, with all bands and valleys, is 1.70 mₑ. At the edge's own wavevector, the next band of its spin lies 0.42 eV lower. Among the states within 0.1 eV of the edge, that vertical distance falls to about 0.20 eV."]}, "run_times": {"this_property": ["r²SCAN+rVV10 single point with band energies, 6 runs (12 atoms, 120 k-points, spin-polarised): from 54 s (bands at 50 k-points) to 2.5 min (bands at 320 k-points) on 16 vCPUs, summing to 11 min.", "BoltzTraP2, band interpolation and Boltzmann transport (12 atoms, 12 bands, 731 irreducible k-points): 26 s on 4 vCPUs (AMD EPYC).", "Together these used 2.9 vCPU-hours."]}}